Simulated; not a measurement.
{"subject": "A step of wet etching: the Si–H bond of Si(SiH₃)F₂–H, attacked in water by HF, with 3 further water molecules", "context": "The cluster is a free molecule that stands for one site of silicon, with no lattice to hold it. The etchant is met in dilute HF. Clusters and etchants are crossed systematically, so this needn't be a workable etch, and one step's rate isn't a film's etch rate.", "cluster_smiles": "F[Si:1](F)([SiH3])[H:2]", "etchant_smiles": "[FH:3]", "numbered_atoms": "1 is the centre, 2 leaves it, and 3 or an atom like it attacks. Protons on N, O, S and halogens are free to move, so the names are of the starting forms.", "total_charge": 0, "method": {"search": "A learned potential (OrbMol-v2), with a correction for the solvent that we fitted to DFT, searched at random for the complexes, intermediates and saddles, with protons passing directly or by way of the other molecules. It kept only paths on which the named etchant breaks the named bond, though a water may bind the centre too, and which leave the cluster's other bonds whole. So an attack by another of the molecules, on another bond or on a capping group may be faster. Most of that search ran on a quicker network that we taught to copy the potential, which then refined the lowest. All structures are closed shells, so no path by way of radicals, or of the solid's own electrons and holes, was searched.", "structures_and_vibrations": "B3LYP-D4 in PySCF, in a C-PCM continuum of water with SMD's radii (but at least 2 Å for metals), then converged the lowest candidates, followed each saddle downhill to both its ends by relaxations in short steps, and gave the vibrations, by differences of its forces. Its basis is def2-SVP on H to F, and def2-TZVP on heavier atoms without the main groups' f functions, with diffuse functions on N, chalcogens and halogens. Every structure, vibration and energy here is from DFT or beyond. ", "energies": "Final energies are single points by PySCF, in the def2-TZVPD basis with density fitting, in SMD's continuum of water at 25 °C, with SMD18's radii for Br and I and at least 2 Å for each metal. Elements past Kr have def2's scalar-relativistic core potentials, and there is no other relativity, no spin–orbit coupling and no counterpoise correction. The second continuum is C-PCM, with 1.2 times the van der Waals radii (1.32 Å for H, and at least 2.4 Å for metals) and no surface tensions. The values in a vacuum are on the same structures. There most ions with two or more negative charges don't bind their last electrons, which only the basis holds in. CCSD(T) is a composite estimate of its basis limit in a vacuum, with ωB97M-V's solvation energy added: Hartree–Fock in quadruple zeta, MP2's correlation extrapolated from triple and quadruple zeta (both by PySCF), and Psi4's DLPNO-CCSD(T) less its local MP2 in triple zeta, with its normal cut-offs, but for a tight one on pairs and looser ones on triples. The bases are jun-cc-pV(n+d)Z for H, B to F and Al to Cl, cc-pwCVnZ for the d block, and aug-cc-pwCVnZ less its highest diffuse shell for the heavier p block, with core potentials from Cu on. The d block's outer cores and the heavier p block's d shells are correlated, and other cores are frozen. On 14 small reactions of ours, the local approximation was 0.014 eV (0.6% of their mean size) from canonical CCSD(T) on average, and at most 0.04 eV (3%), and bound every complex a little too weakly.", "charges_and_bond_orders": "Charges, Wiberg's bond orders (both in intrinsic atomic orbitals) and frontier levels are ωB97M-V's in SMD. Atoms are numbered by their lines in that point's own structure, and angles are in degrees.", "free_energies": "A free energy adds to each method's energy the zero-point and thermal terms of a rigid rotor and harmonic oscillator, with Grimme's free-rotor entropy for soft modes, at 1 mol/L. Each state is the lowest arrangement that was found for it, with no symmetry number or entropy of conformers, so values are for one bond. Changes of conformer and of hydrogen bonds, the moves of protons away from an intermediate's centre or within the reactants' and products' complexes, and a metal's uptake of water are all taken to be fast.", "barriers_and_rates": "The barrier is the largest rise in free energy along the path, from the separate reactants, their complex, or any intermediate that is reached before that rise's top. B3LYP-D4, with estimated thermal terms, judges which minima off the path are so reached. But where such a minimum seemed deep enough to raise the barrier, and its way in lay within about 30 kJ/mol of that top, ωB97M-V at 25 °C settles it for all methods. Every method's barrier is along the path that is lowest by ωB97M-V, which needn't be its own lowest. Rates are Eyring's, with no tunnelling or recrossing. The continuum is that of pure water at 25 °C at every temperature, which is a rough stand-in for a hot or concentrated bath, and its own entropy is counted in the energy. Bringing molecules together costs a gas's entropy here, so a barrier from the separate reactants probably grows too fast with temperature, by roughly 15 kJ/mol in 100 K, and these rates give no reliable activation energy."}, "known_errors": "These calculations missed their check against measurements, in every method. On 31 measured rates of molecules in water, ωB97M-V's barriers are 13 kJ/mol (17%) off on average, which is over a hundredfold in rate. It orders 49 of 53 clearly different pairs of molecules' rates rightly, but its differences are about as far off as the measured ones are large. Against 19 etch rates of Si, Ge and their compounds, each taken as one site's barrier, it's 27 kJ/mol (30%) off, and orders only 16 of 21 clear pairs rightly, so it doesn't predict selectivities. Its 22 activation energies are 30 kJ/mol (51%) too low on average. No molecule tested an oxidation, fluoride's attack on Si, or any bond of Si or Ge but Si–O, and nothing tested HfO₂, ZrO₂, a low-k film or any III–V compound but AlN. For Si–Si and Si–H bonds, ωB97M-V's barriers are 4 kJ/mol (5%) off on average against five etch rates of silicon, in baths with no oxidant. In our own tests, three new searches in place of the one, with an earlier and less thorough way of following them up, moved 102 barriers by 4 kJ/mol (6%) on average, 13 of them by over 10, and by at most 26. Converging and vibrating the structures again in a triple-zeta basis on every atom moved 21 smaller cases' barriers by 1.2 kJ/mol (1.4%) on average, and by at most 4. The forces leave out the grid's response. Adding it, on a finer grid, moved 34 structures' free energies by 0.3 kJ/mol on average (0.4% of a typical barrier), and by at most 3.", "separate_reactants": {"about": "The zero of every level is the cluster alone at 1 mol/L, and the etchant together with its waters at 1 mol/L, each in the continuum.", "cluster": {"centre": "Si2", "centre's_charge": 1.35, "centre's_neighbours": [{"atoms": "Si2–H5", "group": "H, which leaves", "length_ang": 1.476, "bond_order": 0.89, "charge": -0.18}, {"atoms": "Si2–F1", "group": "F", "length_ang": 1.621, "bond_order": 0.63, "charge": -0.59, "hydrogen_bonds_accepted": 0, "angle_from_the_leaving_atom": 107}, {"atoms": "Si2–F3", "group": "F", "length_ang": 1.621, "bond_order": 0.63, "charge": -0.59, "hydrogen_bonds_accepted": 0, "angle_from_the_leaving_atom": 107}, {"atoms": "Si2–Si4", "group": "SiH₃", "length_ang": 2.346, "bond_order": 0.95, "charge": 0.35, "angle_from_the_leaving_atom": 119}], "highest_filled_eV": -10.514, "lowest_empty_eV": 1.002}, "etchant_with_its_waters": {"molecules": "HF + 3 H₂O", "highest_filled_eV": -11.694}}, "mechanism": "associative: the centre takes a new group, and the bond breaks afterwards", "lowest_path_found": [{"point": "the reactants' complex", "molecules": "Si₂H₄F₂ + HF + 3 H₂O", "free_energy_at_25_C_kJ_per_mol": {"ωB97M-V": 19.6, "PBE0-D3(BJ)": 25.4, "r²SCAN-D4": 21.7, "LC-ωPBE-D3(BJ)": 22.1, "CCSD(T)": 25.0, "ωB97M-V in C-PCM": 20.7}, "energy_without_thermal_terms_by_ωB97M-V_kJ_per_mol": -26.3, "centre": "Si2", "centre's_charge": 1.32, "centre's_neighbours": [{"atoms": "Si2–H5", "group": "H, which leaves", "length_ang": 1.47, "bond_order": 0.88, "charge": -0.18}, {"atoms": "Si2–F1", "group": "F", "length_ang": 1.632, "bond_order": 0.6, "charge": -0.6, "hydrogen_bonds_accepted": 0, "angle_from_the_leaving_atom": 106}, {"atoms": "Si2–F3", "group": "F", "length_ang": 1.632, "bond_order": 0.6, "charge": -0.6, "hydrogen_bonds_accepted": 0, "angle_from_the_leaving_atom": 106}, {"atoms": "Si2–Si4", "group": "SiH₃", "length_ang": 2.339, "bond_order": 0.95, "charge": 0.35, "angle_from_the_leaving_atom": 123}], "imaginary_modes_counted_as_real_per_cm": ["7i"]}, {"point": "saddle 1", "what": "Between the two ends of its descents, Si2–F6 forms and H13 moves from F6 to O8.", "unstable_mode_per_cm": "48i", "that_mode_mostly_changes": ["Si2–F6", "O8–H13"], "free_energy_at_25_C_kJ_per_mol": {"ωB97M-V": 22.7, "PBE0-D3(BJ)": 25.0, "r²SCAN-D4": 21.4, "LC-ωPBE-D3(BJ)": 24.0, "CCSD(T)": 29.4, "ωB97M-V in C-PCM": 28.4}, "energy_without_thermal_terms_by_ωB97M-V_kJ_per_mol": -22.0, "centre": "Si2", "centre's_charge": 1.32, "centre's_neighbours": [{"atoms": "Si2–H5", "group": "H, which leaves", "length_ang": 1.47, "bond_order": 0.89, "charge": -0.18}, {"atoms": "Si2–F1", "group": "F", "length_ang": 1.633, "bond_order": 0.6, "charge": -0.58, "hydrogen_bonds_accepted": 1, "angle_from_the_leaving_atom": 109}, {"atoms": "Si2–F3", "group": "F", "length_ang": 1.64, "bond_order": 0.59, "charge": -0.61, "hydrogen_bonds_accepted": 0, "angle_from_the_leaving_atom": 103}, {"atoms": "Si2–Si4", "group": "SiH₃", "length_ang": 2.341, "bond_order": 0.95, "charge": 0.36, "angle_from_the_leaving_atom": 123}, {"atoms": "Si2–F6", "group": "FH", "length_ang": 2.507, "bond_order": 0.11, "charge": -0.59, "hydrogen_bonds_accepted": 0, "angle_from_the_leaving_atom": 74}], "other_changing_bonds": [{"atoms": "F6–H13", "length_ang": 1.1, "bond_order": 0.45}, {"atoms": "O8–H13", "length_ang": 1.256, "bond_order": 0.38}]}, {"point": "intermediate 1", "what": "an adduct", "molecules": "Si₂H₄F₃⁻ + H₃O⁺ + 2 H₂O", "free_energy_at_25_C_kJ_per_mol": {"ωB97M-V": 12.1, "PBE0-D3(BJ)": 15.1, "r²SCAN-D4": 10.7, "LC-ωPBE-D3(BJ)": 14.1, "CCSD(T)": 22.6, "ωB97M-V in C-PCM": 26.5}, "energy_without_thermal_terms_by_ωB97M-V_kJ_per_mol": -45.2, "centre": "Si2", "centre's_charge": 1.35, "centre's_neighbours": [{"atoms": "Si2–H5", "group": "H, which leaves", "length_ang": 1.479, "bond_order": 0.87, "charge": -0.21}, {"atoms": "Si2–F1", "group": "F", "length_ang": 1.666, "bond_order": 0.56, "charge": -0.59, "hydrogen_bonds_accepted": 1, "angle_from_the_leaving_atom": 115}, {"atoms": "Si2–F3", "group": "F", "length_ang": 1.715, "bond_order": 0.49, "charge": -0.66, "hydrogen_bonds_accepted": 0, "angle_from_the_leaving_atom": 92}, {"atoms": "Si2–Si4", "group": "SiH₃", "length_ang": 2.351, "bond_order": 0.92, "charge": 0.3, "angle_from_the_leaving_atom": 128}, {"atoms": "Si2–F6", "group": "F", "length_ang": 1.824, "bond_order": 0.39, "charge": -0.62, "hydrogen_bonds_accepted": 1, "angle_from_the_leaving_atom": 87}]}, {"point": "saddle 2", "what": "Between the two ends of its descents, Si2–H5 breaks and H18 moves from O9 to H5.", "unstable_mode_per_cm": "648i", "that_mode_mostly_changes": ["O9–H18", "H5–H18"], "free_energy_at_25_C_kJ_per_mol": {"ωB97M-V": 51.4, "PBE0-D3(BJ)": 45.9, "r²SCAN-D4": 30.1, "LC-ωPBE-D3(BJ)": 56.3, "CCSD(T)": 58.6, "ωB97M-V in C-PCM": 57.8}, "energy_without_thermal_terms_by_ωB97M-V_kJ_per_mol": 10.1, "centre": "Si2", "centre's_charge": 1.55, "centre's_neighbours": [{"atoms": "Si2–H5", "group": "H₂, which leaves", "length_ang": 1.781, "bond_order": 0.33, "charge": -0.27}, {"atoms": "Si2–F1", "group": "F", "length_ang": 1.661, "bond_order": 0.55, "charge": -0.62, "hydrogen_bonds_accepted": 0, "angle_from_the_leaving_atom": 180}, {"atoms": "Si2–F3", "group": "F", "length_ang": 1.634, "bond_order": 0.59, "charge": -0.58, "hydrogen_bonds_accepted": 1, "angle_from_the_leaving_atom": 86}, {"atoms": "Si2–Si4", "group": "SiH₃", "length_ang": 2.334, "bond_order": 0.91, "charge": 0.34, "angle_from_the_leaving_atom": 80}, {"atoms": "Si2–F6", "group": "F", "length_ang": 1.635, "bond_order": 0.59, "charge": -0.58, "hydrogen_bonds_accepted": 1, "angle_from_the_leaving_atom": 86}], "other_changing_bonds": [{"atoms": "H5–H18", "length_ang": 0.976, "bond_order": 0.44}, {"atoms": "O9–H18", "length_ang": 1.281, "bond_order": 0.38}]}, {"point": "the products' complex", "molecules": "Si₂H₄OF₃⁻ + H₃O⁺ + H₂ + H₂O", "free_energy_at_25_C_kJ_per_mol": {"ωB97M-V": -74.9, "PBE0-D3(BJ)": -64.0, "r²SCAN-D4": -82.5, "LC-ωPBE-D3(BJ)": -70.6, "CCSD(T)": -65.0, "ωB97M-V in C-PCM": -64.7}, "energy_without_thermal_terms_by_ωB97M-V_kJ_per_mol": -110.1, "centre": "Si2", "centre's_charge": 1.65, "centre's_neighbours": [{"atoms": "Si2–H5", "group": "H₂, which leaves", "length_ang": 4.0, "bond_order": 0, "charge": 0.0}, {"atoms": "Si2–F1", "group": "F", "length_ang": 1.645, "bond_order": 0.59, "charge": -0.6, "hydrogen_bonds_accepted": 0}, {"atoms": "Si2–F3", "group": "F", "length_ang": 1.715, "bond_order": 0.49, "charge": -0.65, "hydrogen_bonds_accepted": 0}, {"atoms": "Si2–Si4", "group": "SiH₃", "length_ang": 2.346, "bond_order": 0.89, "charge": 0.27}, {"atoms": "Si2–F6", "group": "F", "length_ang": 1.75, "bond_order": 0.44, "charge": -0.63, "hydrogen_bonds_accepted": 1}, {"atoms": "Si2–O9", "group": "OH", "length_ang": 1.699, "bond_order": 0.65, "charge": -0.84, "hydrogen_bonds_accepted": 1}]}], "barrier": {"at_25_C_kJ_per_mol": {"ωB97M-V": 51.4, "PBE0-D3(BJ)": 45.9, "r²SCAN-D4": 30.1, "LC-ωPBE-D3(BJ)": 56.3, "CCSD(T)": 58.6, "ωB97M-V in C-PCM": 57.8}, "range_over_the_methods_kJ_per_mol": 28.5, "that_range_as_percent_of_ωB97M-V's_barrier": 55, "by_ωB97M-V_it_runs": "from the separate reactants to saddle 2", "its_parts_by_ωB97M-V_kJ_per_mol": {"energy_in_a_vacuum": 9.1, "the_continuum": 0.9, "zero_point_energy": -4.8, "thermal_enthalpy": 2.6, "minus_T_times_entropy": 43.5}, "the_same_rise_by_the_structures'_B3LYP-D4_kJ_per_mol": 63.9}, "rates": [{"celsius": 25, "barrier_by_ωB97M-V_kJ_per_mol": 51.4, "log10_of_the_rate_per_second_with_1_mol_per_L_of_etchant": {"ωB97M-V": 3.8, "PBE0-D3(BJ)": 4.8, "r²SCAN-D4": 7.5, "LC-ωPBE-D3(BJ)": 2.9, "CCSD(T)": 2.5, "ωB97M-V in C-PCM": 2.7}, "log10_of_the_dilute_rate_constant_from_the_separate_reactants_by_ωB97M-V_L_per_mol_s": 3.8}, {"celsius": 80, "barrier_by_ωB97M-V_kJ_per_mol": 60.1, "log10_of_the_rate_per_second_with_1_mol_per_L_of_etchant": {"ωB97M-V": 4.0, "PBE0-D3(BJ)": 4.8, "r²SCAN-D4": 7.1, "LC-ωPBE-D3(BJ)": 3.3, "CCSD(T)": 2.9, "ωB97M-V in C-PCM": 3.0}}], "net_reaction": {"about": "That bond's reaction with the neutral reagent, between separate molecules in the continuum with no explicit water, each at 1 mol/L but for water, which is pure. Against eight measured equilibria, ωB97M-V's net reactions are 28 kJ/mol (109%) too favourable for the four in which HF replaces a borate's OH, and 6 (47%) off on average for the rest. Against the NBS tables (Wagman et al., J. Phys. Chem. Ref. Data 11, Suppl. 2, 1982), ωB97M-V in SMD hydrates a lone HF 14 kJ/mol (43%) too weakly, and a water 4 kJ/mol (16%) too strongly, which by itself makes the side with HF too high.", "smiles": "F + F[SiH](F)[SiH3] >> F[Si](F)(F)[SiH3] + [H][H]", "free_energy_at_25_C_kJ_per_mol": {"ωB97M-V": -122.0, "PBE0-D3(BJ)": -112.6, "r²SCAN-D4": -129.6, "LC-ωPBE-D3(BJ)": -115.4, "CCSD(T)": -121.9, "ωB97M-V in C-PCM": -126.8}, "energy_without_thermal_terms_by_ωB97M-V_kJ_per_mol": -117.6}, "other_saddles_or_held_points": {"about": "These are the structures' own B3LYP-D4 energies, with no thermal terms, above the reactants' complex. None is on the paths above.", "list": [{"between": ["the reactants' complex", "an adduct"], "is_a_saddle": true, "energy_kJ_per_mol": 53.2, "changing_bonds_ang": ["Si–F 2.13", "Si–O 2.04", "F–H 1.15", "O–H 1.20"]}, {"between": ["the products' complex", "an adduct"], "is_a_saddle": true, "energy_kJ_per_mol": 61.1, "changing_bonds_ang": ["Si–H 1.65", "H–H 1.00", "O–H 1.23"]}]}, "starts_in_the_search": 9106, "series": ["Si–H, with F or SiH₃ on the centre, in which what changes is the number of SiH₃ groups on the centre", "Si(SiH₃)–H, with H or F on the centre, in which what changes is the number of F groups on the centre", "Si(SiH₃)F₂–H with each etchant"], "structures_ang": {"the separate cluster": ["F 0.744 1.172 1.769", "Si -0.167 1.025 0.436", "F 0.447 2.118 -0.592", "Si 0.087 -1.126 -0.465", "H -1.520 1.492 0.795", "H -0.664 -1.192 -1.743", "H 1.530 -1.375 -0.700", "H -0.457 -2.113 0.500"], "the reactants' complex": ["F 1.458 -0.353 2.973", "Si 0.268 0.074 1.941", "F -0.857 0.610 2.995", "Si -0.522 -1.835 0.843", "H 0.755 1.258 1.219", "F 2.282 -0.832 0.207", "O -0.540 1.042 -2.256", "O -1.808 1.014 0.189", "O 2.005 0.356 -1.881", "H 0.288 -3.015 1.237", "H -1.933 -2.077 1.244", "H -0.465 -1.659 -0.626", "H -1.952 1.917 0.513", "H 1.048 0.621 -2.017", "H -0.984 0.400 -2.831", "H -2.689 0.607 0.204", "H -1.038 1.012 -1.403", "H 2.514 1.182 -1.884", "H 2.170 -0.321 -0.667"], "saddle 1": ["F -1.837 -1.631 -0.387", "Si -0.609 -2.426 0.340", "F -0.645 -3.837 -0.494", "Si 1.473 -1.456 -0.112", "H -1.028 -2.833 1.689", "F -0.567 -0.335 1.724", "O 1.560 2.816 0.188", "O -0.868 1.767 0.701", "O -2.003 0.982 -1.604", "H 2.261 -1.369 1.141", "H 2.215 -2.293 -1.091", "H 1.279 -0.103 -0.686", "H -0.700 0.651 1.253", "H 2.025 3.101 0.991", "H 2.109 2.100 -0.171", "H -1.270 1.570 -0.190", "H 0.026 2.169 0.521", "H -1.981 0.025 -1.425", "H -1.443 1.102 -2.387"], "intermediate 1": ["F 0.868 1.224 -1.790", "Si -0.372 0.217 -2.263", "F -1.100 1.491 -3.152", "Si -2.171 -0.025 -0.768", "H -0.097 -0.564 -3.488", "F 0.455 -1.115 -1.331", "O 1.488 -0.887 0.983", "O 1.966 1.611 0.744", "O -0.292 -1.339 2.780", "H -1.709 0.219 0.627", "H -3.309 0.897 -1.033", "H -2.699 -1.418 -0.811", "H 1.064 -1.049 0.082", "H 1.731 0.114 0.981", "H 0.778 -1.050 1.706", "H 1.660 1.689 -0.181", "H 2.908 1.846 0.726", "H -0.050 -0.976 3.648", "H -1.117 -0.885 2.538"], "saddle 2": ["F 2.685 1.016 1.006", "Si 1.498 0.195 0.183", "F 0.849 -0.462 1.531", "Si 2.813 -1.034 -1.303", "H 0.227 -0.686 -0.699", "F 0.698 1.551 -0.258", "O -2.137 2.157 -0.544", "O -1.904 -1.034 2.299", "O -1.992 -0.505 -0.324", "H 2.504 -2.468 -1.070", "H 2.375 -0.668 -2.675", "H 4.274 -0.807 -1.166", "H -2.436 2.500 -1.401", "H -1.173 2.292 -0.543", "H -2.155 0.476 -0.430", "H -2.361 -0.401 2.875", "H -0.958 -0.823 2.396", "H -0.732 -0.607 -0.532", "H -2.074 -0.692 0.655"], "the products' complex": ["F 0.458 -0.917 -3.097", "Si 0.614 -0.556 -1.499", "F 2.320 -0.643 -1.642", "Si 0.508 -2.218 0.152", "H 1.595 0.445 2.248", "F -1.129 -0.424 -1.407", "O -2.590 0.642 0.577", "O -0.718 2.298 0.572", "O 0.703 1.106 -1.155", "H -0.320 -1.753 1.299", "H 1.833 -2.633 0.684", "H -0.157 -3.435 -0.396", "H -2.618 0.073 1.363", "H -2.187 0.092 -0.134", "H -1.540 1.642 0.685", "H 1.954 0.665 1.613", "H -0.230 2.322 1.416", "H -0.105 1.840 -0.132", "H 1.610 1.453 -1.149"]}, "run_times": ["search by a learned potential (OrbMol-v2) plus a model of solvation, 3 runs (11 to 19 atoms): 125 to 1,267 s each on 16 vCPUs (AMD EPYC).", "convergence of saddles, with the descents to their ends, by B3LYP-D4 in C-PCM water, in PySCF, 4 runs (19 atoms): 344 to 480 s each on 8 vCPUs (AMD EPYC, Intel Xeon).", "relaxation of the lowest candidates by B3LYP-D4 in C-PCM water, in PySCF, 4 runs (19 atoms): 125 to 250 s each on 8 vCPUs (AMD EPYC, Intel Xeon).", "vibrations by B3LYP-D4 in C-PCM water, in PySCF, 5 runs (19 atoms): 253 to 327 s each on 16 vCPUs (AMD EPYC, Intel Xeon).", "def2-TZVPD single points in PySCF, in four functionals in SMD water, and in ωB97M-V also in C-PCM and a vacuum, 14 runs (2 to 19 atoms): 5 to 415 s each on 4 vCPUs (AMD EPYC, Intel Xeon).", "search by a learned potential (OrbMol-v2) plus a model of solvation, 4 runs (2 to 8 atoms): 11 to 22 s each on 4 vCPUs (AMD EPYC).", "relaxation of the lowest candidates by B3LYP-D4 in C-PCM water, in PySCF, 9 runs (2 to 11 atoms): 12 to 117 s each on 4 vCPUs (AMD EPYC, Intel Xeon).", "vibrations by B3LYP-D4 in C-PCM water, in PySCF, 6 runs (2 to 11 atoms): 4 to 113 s each on 4 vCPUs (AMD EPYC, Intel Xeon)."]}